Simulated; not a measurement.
{"formula": "C8H24InPSi2", "space_group": "P-1", "property": "spin–orbit splittings at the band edges", "method": {"name": "r²SCAN with spin–orbit coupling", "program": "dft", "known_error": "In our tests on 11 semiconductors with no atom heavier than tellurium, r²SCAN's split-off energies were typically 5% under the measured ones (in Carrier and Wei, arXiv:cond-mat/0403409), while its gaps are usually too narrow, and its spin splittings have had only one test against measurement (Sakano et al., arXiv:1205.3005)."}, "notes": ["The bands, and so the gap, were made self-consistent with spin–orbit coupling, with no atom moved.", "The crystal has an inversion, which with time reversal keeps every level twofold, so no band's spins are split.", "Coordinates of k are in the reciprocal axes of the conventional cell.", "The remaining notes are on the crystal's structure and ground state.", "In a crystal of molecules, the gap in r²SCAN+rVV10 was typically 35 to 45% narrower than by G₀W₀ in our tests."], "values": {"r²SCAN_gap_without_the_coupling_eV": 4.36, "r²SCAN_gap_with_the_coupling_eV": 4.35, "valence_top_at": "zone-boundary point k = (0, 0, 0.5)", "conduction_bottom_at": "Γ", "valence_spin_splitting_meV": 0, "valence_spin_splitting_coefficient_α_eV_Å": 0, "conduction_spin_splitting_meV": 0, "conduction_spin_splitting_coefficient_α_eV_Å": 0}, "structure": {"cell": {"a": 9.098, "b": 9.261, "c": 9.454, "alpha": 77.65, "beta": 83.03, "gamma": 65.6}, "sites": [["In", "2i", 0.0471, 0.1569, 0.0701], ["Si", "2i", 0.1862, 0.1203, 0.6519], ["Si", "2i", 0.2479, 0.6872, 0.2508], ["C", "2i", 0.117, 0.1587, 0.4632], ["C", "2i", 0.133, 0.6214, 0.8672], ["C", "2i", 0.2502, 0.2833, 0.6695], ["C", "2i", 0.2258, 0.4902, 0.2926], ["C", "2i", 0.2993, 0.1178, 0.0788], ["C", "2i", 0.318, 0.7205, 0.4147], ["C", "2i", 0.3619, 0.9213, 0.6902], ["C", "2i", 0.4003, 0.6863, 0.0991], ["P", "2i", 0.0103, 0.887, 0.1809], ["H", "2i", 0.0187, 0.2774, 0.4371], ["H", "2i", 0.0757, 0.0687, 0.4462], ["H", "2i", 0.0681, 0.557, 0.837], ["H", "2i", 0.1516, 0.4025, 0.6496], ["H", "2i", 0.2099, 0.5437, 0.9565], ["H", "2i", 0.1464, 0.4838, 0.3879], ["H", "2i", 0.1759, 0.4708, 0.2024], ["H", "2i", 0.2165, 0.1569, 0.3849], ["H", "2i", 0.2352, 0.7193, 0.5083], ["H", "2i", 0.21, 0.6438, 0.7748], ["H", "2i", 0.2934, 0.2656, 0.7773], ["H", "2i", 0.3067, 0.2327, 0.078], ["H", "2i", 0.3529, 0.0348, 0.1774], ["H", "2i", 0.3303, 0.8357, 0.3941], ["H", "2i", 0.3309, 0.8214, 0.6821], ["H", "2i", 0.3483, 0.284, 0.5903], ["H", "2i", 0.3435, 0.3901, 0.3146], ["H", "2i", 0.3701, 0.068, -0.0139], ["H", "2i", 0.3657, 0.6699, -0.001], ["H", "2i", 0.4059, 0.8996, 0.7984], ["H", "2i", 0.4192, 0.7981, 0.0768], ["H", "2i", 0.4366, 0.6253, 0.4433], ["H", "2i", 0.4619, 0.9193, 0.6122], ["H", "2i", 0.4838, 0.4127, 0.8703]], "relaxed_in": "r²SCAN+rVV10", "starting_structure": "a calculated one from the Materials Project"}, "ground_state": {"method": "r²SCAN+rVV10", "program": "dft", "energy_above_hull_meV_per_atom": 72, "magnetic_order": "none"}, "notes_on_the_results": {"notes": ["Without the coupling, neither edge is a threefold level that lies clear of the other bands, so no split-off energy is given."]}, "run_times": {"this_property": ["r²SCAN single point, 2 runs (72 atoms): 10 s (18 k-points) and 12 s (4×4×4 k-mesh) on 16 vCPUs.", "r²SCAN single point with band energies, 2 runs (72 atoms, 18 k-points): 30 s (bands at 14 k-points) and 48 s (bands at 96 k-points) on 16 vCPUs (Intel Xeon).", "r²SCAN+SOC single point with band energies (72 atoms, 18 k-points, with a search for the band edges over many further k-points): 18 s on 16 vCPUs (AMD EPYC).", "Together these used 31 vCPU-minutes."]}}